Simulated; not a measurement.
{"formula": "Ba8P3NCl4", "space_group": "R-3m", "property": "relaxed structure and formation energy", "method": {"name": "r²SCAN+rVV10", "program": "dft"}, "notes": ["A learned potential took the relaxation's first steps, and DFT finished it. No distortion of lower symmetry was looked for, except any that an order of spins or orbitals brings, so the crystal may be unstable against one.", "The hull is built from a list of measured and predicted phases of these elements, in the same method. Most of those were relaxed by a learned potential and then loosely by DFT, which in a few left the potential's cell as it was.", "A label such as Ba1 counts that element's sites, in the structure's order.", "The formation energy is relative to bcc Ba, black P (measured enthalpies usually start from red P or else from white P, which lies higher), N₂ molecules and Cl₂ molecules.", "Our list of phases has no other structure of this formula, so none was compared.", "The gap in r²SCAN+rVV10 is typically 20 to 30% too narrow, by our tests."], "caution": "Some of these results are doubtful; see the notes after them.", "structure": {"cell": {"a": 9.012, "c": 22.571}, "sites": [["Ba", "6c", 0, 0, 0.2422], ["Ba", "18h", 0.1554, 0.8446, 0.5711], ["P", "9d", 0.5, 0, 0.5], ["N", "3b", 0, 0, 0.5], ["Cl", "3a", 0, 0, 0], ["Cl", "9e", 0.5, 0, 0]], "relaxed_in": "r²SCAN+rVV10", "before_relaxation": {"source": "a calculated one from the Alexandria database", "space_group": "R-3m", "cell": {"a": 9.102, "c": 23.124}, "sites": [["Ba", "6c", 0, 0, 0.2412], ["Ba", "18h", 0.1562, 0.8438, 0.5699], ["P", "9d", 0.5, 0, 0.5], ["N", "3b", 0, 0, 0.5], ["Cl", "3a", 0, 0, 0], ["Cl", "9e", 0.5, 0, 0]]}}, "values": {"formation_energy_eV_per_atom": -1.875, "energy_above_hull_meV_per_atom": 39, "cohesive_energy_eV_per_atom": 4.28, "band_gap_eV": 1.18, "density_g_per_cm3": 4.23, "volume_Å3_per_atom": 33.07, "magnetic_order": "none", "dimensions_of_bonding": 3, "is_polar": false, "nearest_neighbours_Å": {"Ba–N": 2.91, "Ba–P": 3.11, "Ba–Cl": 3.32}, "neighbours": {"Ba1": "3 P at 3.11 Å and 3 Cl at 3.32 Å [BaP₃Cl₃ octahedron, angles 86 to 93°]", "Ba2": "1 N at 2.91 Å, 2 P at 3.14 Å and 3 Cl (2 at 3.32 and 1 at 3.52 Å) [BaNP₂Cl₃ octahedron, angles 82 to 96°]", "P": "6 Ba (2 at 3.11 and 4 at 3.14 Å)", "N": "6 Ba at 2.91 Å", "Cl1": "6 Ba at 3.52 Å", "Cl2": "6 Ba at 3.32 Å"}, "lowest_mixture_of_other_formulas": [{"formula": "Ba2PCl", "space_group": "R-3m", "share_of_atoms": 0.75, "formation_energy_eV_per_atom": -1.997, "structure_is_from": "the Materials Project"}, {"formula": "Ba2NCl", "space_group": "R-3m", "share_of_atoms": 0.25, "formation_energy_eV_per_atom": -1.664, "structure_is_from": "the Materials Project"}], "energy_above_that_mixture_meV_per_atom": 39}, "notes_on_the_results": {"notes": ["Through its 3 P and 3 Cl, Ba1 shares edges with 12 Ba, and corners with 6 Ba (Ba–P/Cl–Ba 180°). Through its 2 P, 1 N and 3 Cl, Ba2 shares edges with 12 Ba, and corners with 6 Ba (Ba–N/P/Cl–Ba 180°).", "No moments survive from a start with parallel spins.", "Whether the band gap is direct is left open, since the calculated cell is nearly 4 copies of a smaller one, whose bands it folds together."], "on_the_method": {"known_error": "On compounds with a large volume per atom in our tests, it missed measured formation enthalpies by 0.06 eV per atom and volumes by 1.7% on average. Its competing phases and elements may have used any of our builds. Put on one zero, their energies agreed within 0.13 meV per atom in nine of ten, but about one magnetic run in fifty ended in another state."}}, "run_times": {"relaxation_and_ground_state": ["The learned potential PET-MAD, first guess at the structure, which DFT may not use (16 atoms): 17 s on 4 vCPUs (AMD EPYC).", "r²SCAN+rVV10 single point, 2 runs (16 atoms): 20 s (16 k-points, spin-polarised) and 26 s (4×4×4 k-mesh) on 4 vCPUs (Intel Xeon).", "r²SCAN+rVV10 relaxation (16 atoms, 16 k-points, 5 steps): 25 s on 4 vCPUs (Intel Xeon).", "r²SCAN+rVV10 single point with band energies (16 atoms, 16 k-points, bands at 35 k-points): 11 s on 16 vCPUs (AMD EPYC).", "r²SCAN+rVV10 single point with band energies (16 atoms, 16 k-points, bands at 3 k-points): 15 s on 4 vCPUs (Intel Xeon).", "Together these used 9.8 vCPU-minutes."]}}